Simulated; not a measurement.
{"formula": "Na2Ba3Cr4F20", "space_group": "P2_1/c", "property": "Bader charges", "method": {"name": "r²SCAN+U (U = 1 eV on Cr), with Bader's analysis of the density", "program": "our DFT code", "known_error": "In our tests on over 100 crystals, our DFT code's and VASP's mean charges of an element differed by 0.01 e in the median, and by about 0.3 e at most, in perchlorates, where our DFT code's match a calculation with all the electrons."}, "notes": ["A Bader charge is not an oxidation state: in a salt it's usually smaller, and in an alloy it also counts how the atoms share the space.", "Our own script averages the atoms' charges, and gives any maximum of the density on a bond between two like atoms of a non-metal or metalloid to those atoms.", "The remaining notes are on the crystal's structure and ground state.", "In our tests on five chlorides and bromides, the gap in r²SCAN with a U was up to 1.5 eV too narrow. We have tested no fluoride, whose gap may be several eV too narrow.", "r²SCAN+U can choose the wrong magnetic order, or give one to a crystal that really has none."], "caution": "The crystal's structure or ground state is in some doubt; see the notes after the results.", "structure": {"cell": {"a": 5.408, "b": 20.694, "c": 9.007, "beta": 126.14}, "sites": [["Na", "4e", 0.2006, 0.0904, 0.7229], ["Ba", "2a", 0, 0, 0], ["Ba", "4e", 0.0282, 0.223, 0.0036], ["Cr", "4e", 0.3122, 0.6034, 0.2897], ["Cr", "4e", 0.5011, 0.6382, 0.9702], ["F", "4e", 0.1022, 0.0981, 0.4355], ["F", "4e", 0.1167, 0.6781, 0.8615], ["F", "4e", 0.1681, 0.6117, 0.4352], ["F", "4e", 0.2795, 0.1076, -0.0052], ["F", "4e", 0.3018, 0.5671, 0.8094], ["F", "4e", 0.2994, 0.2104, 0.3707], ["F", "4e", 0.3174, 0.512, 0.3139], ["F", "4e", 0.3314, 0.6942, 0.2742], ["F", "4e", 0.4622, 0.1782, 0.7054], ["F", "4e", 0.4814, 0.592, 0.1515]], "relaxed_in": "r²SCAN+U (U = 1 eV on Cr)", "starting_structure": "a measured one from the Crystallography Open Database"}, "values": {"mean_charges_e": {"Na": 0.91, "Ba": 1.77, "Cr": 2.05, "F": -0.77}, "mean_basin_volumes_Å3": {"Na": 8.4, "Ba": 23.5, "Cr": 7.4, "F": 14.2}}, "ground_state": {"method": "r²SCAN+U", "program": "our DFT code", "energy_above_hull_meV_per_atom": 0, "magnetic_order": "ferromagnetic", "kind_of_order_is_decided_in_this_method": false}, "notes_on_the_results": {"notes": ["The remaining notes are on the crystal's structure and ground state.", "The magnetic order is undecided, since the lowest states are too close to rank with confidence."]}, "run_times": {"this_property": ["Our DFT code, r²SCAN+U single point with Bader charges (58 atoms, 48 k-points, spin-polarised): 3.4 min on 16 vCPUs (AMD EPYC)."]}}